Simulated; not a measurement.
{"formula": "AgInGe2O6", "space_group": "C2/c", "property": "elastic stiffness", "method": {"name": "r²SCAN, from the stresses under strains of about 1% with the atoms relaxed, at 0 K", "program": "dft", "known_error": "In our tests of r²SCAN on semiconductors and insulators without moments, the bulk modulus was typically 6% from the measured one (167 crystals), and the shear modulus 4%, mostly too high (57)."}, "notes": ["The constants are the independent ones, in Voigt's notation, with x along a and y in the plane of a and b.", "The first three moduli are a polycrystal's, as Hill's means of Reuss's and Voigt's bounds, and they give the sound speeds and the Debye temperature. The hydrostatic bulk modulus is a single crystal's, in the limit of zero pressure. The minimum conductivity is Cahill's estimate of what vibrations alone would carry in the same solid fully disordered, at high temperature, and isn't the crystal's.", "An elastically stable crystal can still have unstable vibrations.", "The remaining notes are on the crystal's structure and ground state.", "r²SCAN puts Cu's and Ag's filled d levels too high, so such a compound's gap is typically 0.8 to 1.5 eV too narrow, and can close."], "values": {"bulk_modulus_GPa": 99.1, "shear_modulus_GPa": 36.3, "young_modulus_GPa": 97.0, "poisson_ratio": 0.34, "elastically_stable": true, "elastic_constants_GPa": {"C11": 170, "C12": 72.7, "C13": 87.4, "C22": 125, "C23": 85.8, "C33": 188, "C44": 34.9, "C55": 42.0, "C66": 32.3, "C15": 24.7, "C25": 25.9, "C35": 13.8, "C46": -0.6}, "density_g_per_cm3": 5.91, "hydrostatic_bulk_modulus_GPa": 89.8, "bulk_modulus_bounds_GPa": [89.8, 108], "shear_modulus_bounds_GPa": [34.9, 37.6], "universal_anisotropy_index": 0.59, "bulk_over_shear_modulus": 2.73, "young_moduli_along_x_y_z_GPa": [114, 71.9, 117], "linear_compressibilities_along_x_y_z_per_TPa": [3.4, 6.48, 1.25], "longitudinal_sound_speed_km_per_s": 5.0, "transverse_sound_speed_km_per_s": 2.48, "mean_sound_speed_km_per_s": 2.78, "debye_temperature_K": 352, "minimum_lattice_thermal_conductivity_W_per_m_K": 1.0}, "structure": {"cell": {"a": 10.137, "b": 10.049, "c": 5.18, "beta": 98.53}, "sites": [["Ag", "4e", 0, 0.0763, 0.25], ["In", "4e", 0, 0.7227, 0.25], ["Ge", "8f", 0.1988, 0.4085, 0.279], ["O", "8f", 0.109, 0.2827, 0.115], ["O", "8f", 0.1317, 0.119, 0.6652], ["O", "8f", 0.1484, 0.4395, 0.5965]], "relaxed_in": "r²SCAN", "starting_structure": "a calculated one from the Alexandria database"}, "ground_state": {"method": "r²SCAN", "program": "dft", "energy_above_hull_meV_per_atom": 90, "magnetic_order": "none"}, "run_times": {"this_property": ["r²SCAN relaxation in a fixed cell for the elastic constants, 9 runs (20 atoms, 192 k-points): from 21 s (5 steps) to 87 s (6 steps) on 16 vCPUs, summing to 6.3 min.", "r²SCAN single point for the elastic constants (20 atoms, 192 k-points): 20 s on 16 vCPUs (Intel Xeon).", "Together these used 1.8 vCPU-hours."]}}